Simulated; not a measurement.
{"formula": "ErSi", "space_group": "Cmcm", "property": "relaxed structure and ground state", "method": {"name": "SCAN", "program": "VASP 6.6.1", "in_general": "The crystal is relaxed with density functional theory in VASP, a plane-wave PAW code, using SCAN, a meta-GGA functional, with spin. DFT starts from a learned potential's guess (PET-MAD or PET-OMat) where that lies near the starting structure, and from the starting structure too where the guess goes far. A few collinear magnetic orders are tried wherever a moment survives, and the relaxation keeps the starting symmetry unless such an order lowers it. All this is at 0 K, for perfectly ordered crystals, without zero-point energy, spin–orbit coupling, a Hubbard U or long-range dispersion forces. VASP gives the energies, forces and stresses, and our own optimiser moves the atoms and the cell, with the stress corrected for the finite cutoff.", "caveats": ["Holding 4f in the core can leave false steps in formation energy against La and Lu, which keep it in the valence. We haven't measured them in SCAN. A frozen 4f shell overstates the lanthanides' contraction. In our r²SCAN tests against measured cells, insulators' volumes were typically 2% too large with Pr or Nd and 1 to 2% too small with Dy to Tm, against 0.5% too large with Y, La or Lu.", "Our PAW files hold the 4f electrons of Er in the core, as those of a trivalent ion, so its 4f moments and levels are left out unless a method treats that shell by name."]}, "notes": ["Er is calculated as trivalent, with its 4f electrons held in the core, so their moment and levels are left out.", "Holding 4f in the core can leave false steps in formation energy against La and Lu, which keep it in the valence. We haven't measured them in SCAN. A frozen 4f shell overstates the lanthanides' contraction. In our r²SCAN tests against measured cells, insulators' volumes were typically 2% too large with Pr or Nd and 1 to 2% too small with Dy to Tm, against 0.5% too large with Y, La or Lu."], "values": {"volume_Å3_per_atom": 20.51, "density_g_per_cm3": 7.91, "formation_energy_eV_per_atom": -0.846, "band_gap_eV": 0.0, "magnetic_order_without_4f_moments": "none"}, "structure": {"cell": {"a": 4.203, "b": 10.35, "c": 3.772}, "sites": [["Er", "4c", 0, 0.1405, 0.25], ["Si", "4c", 0, 0.4228, 0.25]], "relaxed_in": "SCAN", "starting_structure": "a measured one from the Crystallography Open Database", "before_relaxation": {"space_group": "Cmcm", "cell": {"a": 4.195, "b": 10.353, "c": 3.779}, "sites": [["Er", "4c", 0, 0.142, 0.25], ["Si", "4c", 0, 0.413, 0.25]]}}, "measured": ["Measured at an unlisted temperature: a = 4.195 Å, b = 10.353 Å and c = 3.779 Å (Thuéry et al., Journal of Magnetism and Magnetic Materials 109, 197, 1992; COD 1528129). The relaxed volume is the same. In the measured cell, the relaxed fractional coordinates put every atom within 0.11 Å of its measured place. One Si atom's 2 nearest Si in the measured crystal lie at a mean of 2.61 Å, and in the relaxed one the same atoms lie at a mean of 2.47 Å. Either the calculation or the measurement may be at fault, since published coordinates are often much less sure than the cell."], "notes_on_the_results": {"notes": ["Relaxed ErSi: space group Cmcm, 4 atoms in the primitive cell, 20.51 Å³ per atom, 7.91 g/cm³", "Neighbours: Er has 7 Si (4 at 2.90, 1 at 2.92 and 2 at 3.08 Å) and 6 Er (2 at 3.47 and 4 at 3.62 Å). Si has 2 Si at 2.47 Å (99° apart) and 7 Er (4 at 2.90, 1 at 2.92 and 2 at 3.08 Å).", "Formation energy: −0.846 eV per atom, from hcp Er (space group P6_3/mmc, with weak ferromagnetic 5d moments in SCAN) and Si (space group Fd-3m).", "Magnetism: no moments. No lower state came from starting with parallel spins. Er's 4f moment is left out, since its 4f electrons are held in the core.", "Band gap (SCAN): none, so it is a metal. The density of states at the Fermi level, averaged over about 0.1 eV, is 0.46 per eV per atom."]}, "run_times": {"this_calculation": ["VASP, SCAN single point, 3 runs (4 atoms, light settings): from 25 s (270 k-points) to 62 s (270 k-points, spin-polarised) on 4 vCPUs (AMD EPYC), summing to 2.0 min.", "The learned potential PET-OMat, finite-difference Hessian to precondition DFT's relaxation, 2 runs (4 atoms): 9 to 10 s each on 4 vCPUs (AMD EPYC).", "VASP, SCAN relaxation (4 atoms, 216 k-points, 3 steps): 78 s on 4 vCPUs (AMD EPYC).", "VASP, SCAN relaxation (4 atoms, 1,408 k-points, 3 steps): 2.6 min on 16 vCPUs (AMD EPYC).", "VASP, SCAN single point with band energies (4 atoms, 576 k-points, bands at 220 k-points): 4.0 min on 4 vCPUs (AMD EPYC).", "Together these used 72 vCPU-minutes."]}}